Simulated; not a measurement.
{"formula": "Mn3CoAsP3", "space_group": "Pm", "property": "relaxed structure and formation energy", "method": {"name": "r²SCAN", "program": "dft", "known_error": "On magnetic metals in our tests, it missed measured formation enthalpies by 0.08 eV per atom and volumes by 2% on average. Its competing phases and elements may have used any of our builds. Put on one zero, their energies agreed within 0.13 meV per atom in nine of ten, but about one magnetic run in fifty ended in another state."}, "notes": ["A learned potential took the relaxation's first steps, and DFT finished it. No distortion of lower symmetry was looked for, except any that an order of spins or orbitals brings, so the crystal may be unstable against one.", "The hull is built from a list of measured and predicted phases of these elements, in the same method. Most of those were relaxed by a learned potential and then loosely by DFT, which in a few left the potential's cell as it was.", "In our tests the cohesive energies of 22 transition metals missed by 0.4 eV per atom on average, and a compound carries its elements' errors in proportion.", "The states at the Fermi level are averaged over about 0.1 eV.", "A label such as Mn1 counts that element's sites, in the structure's order.", "Our list of phases has no other structure of this formula, so none was compared.", "r²SCAN puts the magnetic metals Cr, Fe and Co too low in energy beside many of their compounds, so one that has been made can seem unstable, most of all where that element is among its competing phases. In our tests, the formation energies of CoSb, Co₂P, Zr₂Co, HfCo₂, FeGe, FeSi and Cr₃Si lay about 0.1 to 0.2 eV per atom above measured ones, but those of Pt's alloys with Cr or Fe (CrPt₃, FePt, FePt₃ and Fe₃Pt) lay about as far below.", "r²SCAN can give a metal moments that are too large, or that the real one lacks, and can choose the wrong order."], "structure": {"cell": {"a": 5.264, "b": 3.31, "c": 5.876, "beta": 90.6}, "sites": [["Mn", "1a", 0, 0, 0], ["Mn", "1a", 0.4825, 0, 0.9097], ["Mn", "1b", 0.0007, 0.5, 0.3831], ["Co", "1b", 0.4853, 0.5, 0.4899], ["As", "1a", 0.7917, 0, 0.6165], ["P", "1a", 0.3059, 0, 0.2822], ["P", "1b", 0.1934, 0.5, 0.7686], ["P", "1b", 0.6857, 0.5, 0.1311]], "relaxed_in": "r²SCAN", "before_relaxation": {"source": "a calculated one, made by putting other elements into a structure from the Materials Project or the Crystallography Open Database and relaxing it with the learned potential PET-OMat", "space_group": "Pm", "cell": {"a": 5.226, "b": 3.229, "c": 5.849, "beta": 90.3}, "sites": [["Mn", "1a", 0, 0, 0], ["Mn", "1a", 0.4913, 0, 0.9027], ["Mn", "1b", 0.0112, 0.5, 0.3769], ["Co", "1b", 0.4928, 0.5, 0.4883], ["As", "1a", 0.8059, 0, 0.6149], ["P", "1a", 0.3112, 0, 0.2684], ["P", "1b", 0.1936, 0.5, 0.7638], ["P", "1b", 0.6951, 0.5, 0.1179]]}}, "values": {"formation_energy_eV_per_atom": -0.467, "energy_above_hull_meV_per_atom": 76, "cohesive_energy_eV_per_atom": 3.9, "band_gap_eV": 0.0, "states_at_fermi_level_per_eV_per_atom": 0.25, "unenhanced_sommerfeld_coefficient_mJ_per_K2_per_mol_of_atoms": 0.59, "density_g_per_cm3": 6.35, "volume_Å3_per_atom": 12.79, "magnetic_order": "antiferromagnetic", "kind_of_order_is_decided_in_this_method": true, "net_moment_μB_per_formula_unit": 0.0, "dimensions_of_bonding": 3, "is_polar": true, "nearest_neighbours_Å": {"Mn–P": 2.21, "Co–P": 2.26, "Mn–As": 2.38}, "neighbours": {"Mn1": "5 P (1 at 2.30, 2 at 2.38 and 2 at 2.47 Å), 1 As at 2.50 Å and 4 Mn (1 at 2.60, 1 at 2.77 and 2 at 2.79 Å) [MnP₅As octahedron, angles 71 to 104°]", "Mn2": "5 P (2 at 2.35 and 3 at 2.39 Å), 1 As at 2.38 Å, 2 Mn at 2.60 and 2.77 Å and 2 Co at 2.97 Å [MnP₅As octahedron, angles 71 to 101°]", "Mn3": "4 P (1 at 2.21, 2 at 2.39 and 1 at 2.47 Å), 2 As at 2.42 Å, 2 Co at 2.62 and 2.79 Å and 2 Mn at 2.79 Å [MnP₄As₂ octahedron, uneven bonds, angles 70 to 110°]", "Co": "4 P (3 at 2.26 and 1 at 2.37 Å), 2 As at 2.42 Å and 4 Mn (1 at 2.62, 1 at 2.79 and 2 at 2.97 Å) [CoP₄As₂ octahedron, angles 73 to 103°]", "As": "4 Mn (1 at 2.38, 2 at 2.42 and 1 at 2.50 Å), 2 Co at 2.42 Å and 2 P at 2.82 Å", "P1": "2 Co at 2.26 Å and 4 Mn (1 at 2.30 and 3 at 2.39 Å)", "P2": "1 Co at 2.26 Å, 5 Mn (2 at 2.38, 2 at 2.39 and 1 at 2.47 Å) and 2 As at 2.82 Å", "P3": "5 Mn (1 at 2.21, 2 at 2.35 and 2 at 2.47 Å) and 1 Co at 2.37 Å"}, "shortest_distances_of_other_pairs_Å": {"Co–Co": 3.31}, "lowest_mixture_of_other_formulas": [{"formula": "MnP", "space_group": "Pnma", "share_of_atoms": 0.333, "formation_energy_eV_per_atom": -0.558, "structure_is_from": "the Materials Project"}, {"formula": "MnAs", "space_group": "P6_3/mmc", "share_of_atoms": 0.25, "formation_energy_eV_per_atom": -0.446, "structure_is_from": "the Materials Project"}, {"formula": "MnCoP", "space_group": "Pnma", "share_of_atoms": 0.25, "formation_energy_eV_per_atom": -0.642, "structure_is_from": "the Materials Project"}, {"formula": "CoP3", "space_group": "Im-3", "share_of_atoms": 0.167, "formation_energy_eV_per_atom": -0.511, "structure_is_from": "the Materials Project"}], "energy_above_that_mixture_meV_per_atom": 76}, "notes_on_the_results": {"notes": ["Through its 1 As and 5 P, Mn1 shares faces with 2 Mn, edges with 6 Mn, and corners with 4 Mn (Mn–P–Mn 124 to 127°) and 8 Co. Through its 1 As and 5 P, Mn2 shares faces with 2 Mn, edges with 2 Mn and 4 Co, and corners with 12 Mn (Mn–P/As–Mn 120 to 137°). Through its 2 As and 4 P, Mn3 shares faces with 2 Co, edges with 6 Mn, and corners with 8 Mn (Mn–P/As–Mn 120 to 137°) and 4 Co. Through its 2 As and 4 P, Co shares faces with 2 Mn, edges with 4 Mn and 2 Co, and corners with 12 Mn.", "The formation energy is relative to antiferromagnetic δ-Mn (lower in r²SCAN than its usual form), ferromagnetic fcc Co (lower in r²SCAN than its usual form), black As (not its usual form) and black P (measured enthalpies usually start from red P or else from white P, which lies higher).", "Its electrons could fill whole bands, but these overlap the next by at least 0.81 eV."]}, "run_times": {"relaxation_and_ground_state": ["The learned potential PET-OMat, first guess at the structure, which DFT may not use (8 atoms): 10 s on 4 vCPUs (AMD EPYC).", "r²SCAN single point, 7 runs (spin-polarised): from 74 s (16 atoms, 224 k-points, light settings) to 8.5 min (16 atoms, 240 k-points, light settings) on 4 vCPUs, summing to 26 min.", "r²SCAN single point, 3 runs (8 atoms, spin-polarised, light settings): from 34 s (450 k-points) to 2.2 min (448 k-points) on 16 vCPUs, summing to 4.1 min.", "r²SCAN single point, 3 runs (spin-polarised, light settings): from 11 s (16 atoms, 224 k-points) to 27 s (8 atoms, 400 k-points) on one H100 GPU, summing to 63 s.", "r²SCAN relaxation (8 atoms, 400 k-points, spin-polarised, 8 steps): 5 s on one H100 GPU.", "r²SCAN relaxation, 6 runs (spin-polarised): from 38 s (8 atoms, 400 k-points, 7 steps) to 5.4 min (8 atoms, 320 k-points, 14 steps) on 4 vCPUs, summing to 13 min.", "r²SCAN relaxation (16 atoms, 192 k-points, spin-polarised, 10 steps): 89 s on 16 vCPUs (AMD EPYC).", "r²SCAN single point, 36 runs: from 11 s (8 atoms, 90 k-points, spin-polarised) to 2.6 min (16 atoms, 224 k-points, spin-polarised, light settings) on 4 vCPUs, summing to 32 min.", "r²SCAN single point, 12 runs (spin-polarised, light settings): from 10 s (8 atoms, 450 k-points) to 38 s (16 atoms, 240 k-points) on 16 vCPUs, summing to 4.2 min.", "r²SCAN single point, 3 runs (spin-polarised): from 4 s (8 atoms, 840 k-points) to 4 s (16 atoms, 240 k-points, light settings) on one H100 GPU, summing to 11 s.", "r²SCAN single point, with its SCF unconverged, 2 runs (8 atoms, spin-polarised, light settings): 3.9 min (450 k-points) and 6.5 min (400 k-points) on 4 vCPUs.", "r²SCAN single point with band energies (16 atoms, 440 k-points, bands at 311 k-points, spin-polarised): 6 s on one H100 GPU.", "Together these used 8.0 vCPU-hours and 85 s of an H100."]}}